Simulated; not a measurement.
{"formula": "Sc2Hf3NbN6", "space_group": "C2/m", "property": "relaxed structure and formation energy", "method": {"name": "r²SCAN", "program": "dft", "known_error": "On compounds other than oxides and halides in our tests, it missed measured formation enthalpies by 0.06 eV per atom and volumes by 1.6% on average. Its competing phases and elements may have used any of our builds. Put on one zero, their energies agreed within 0.13 meV per atom in nine of ten, but about one magnetic run in fifty ended in another state."}, "notes": ["A learned potential took the relaxation's first steps, and DFT finished it. No distortion of lower symmetry was looked for, except any that an order of spins or orbitals brings, so the crystal may be unstable against one.", "The values with spin–orbit coupling rest on a further run, with no atom moved. All the others leave it out.", "The hull is built from a list of measured and predicted phases of these elements, in the same method. Most of those were relaxed by a learned potential and then loosely by DFT, which in a few left the potential's cell as it was.", "In our tests the cohesive energies of 22 transition metals missed by 0.4 eV per atom on average, and a compound carries its elements' errors in proportion.", "The states at the Fermi level are averaged over about 0.1 eV.", "A label such as Hf1 counts that element's sites, in the structure's order.", "Our list of phases has no other structure of this formula, so none was compared.", "This is the lowest state found from seven collinear starts."], "values": {"formation_energy_eV_per_atom": -1.931, "energy_above_hull_meV_per_atom": 36, "cohesive_energy_eV_per_atom": 7.12, "band_gap_eV": 0.0, "states_at_fermi_level_per_eV_per_atom": 0.24, "unenhanced_sommerfeld_coefficient_mJ_per_K2_per_mol_of_atoms": 0.57, "density_g_per_cm3": 9.79, "volume_Å3_per_atom": 11.35, "magnetic_order": "none", "formation_energy_with_spin_orbit_eV_per_atom": -1.929, "band_gap_with_spin_orbit_eV": 0.0, "states_at_fermi_level_with_spin_orbit_per_eV_per_atom": 0.24, "dimensions_of_bonding": 3, "is_polar": false, "nearest_neighbours_Å": {"Hf–N": 2.19, "Sc–N": 2.24, "Nb–N": 2.28}, "neighbours": {"Sc": "6 N (2 at 2.24, 2 at 2.25 and 2 at 2.26 Å), 6 Hf at 3.17 Å, 3 Nb (2 at 3.18 and 1 at 3.19 Å) and 3 Sc (1 at 3.18 and 2 at 3.19 Å) [ScN₆ octahedron]", "Hf1": "6 N (2 at 2.19 and 4 at 2.25 Å), 2 Nb at 3.17 Å, 4 Sc at 3.17 Å and 6 Hf at 3.18 Å [HfN₆ octahedron]", "Hf2": "6 N (2 at 2.21, 2 at 2.24 and 2 at 2.25 Å), 4 Sc at 3.17 Å, 2 Nb at 3.17 Å and 6 Hf (5 at 3.18 and 1 at 3.19 Å) [HfN₆ octahedron]", "Nb": "6 N (4 at 2.28 and 2 at 2.30 Å), 6 Hf at 3.17 Å and 6 Sc (4 at 3.18 and 2 at 3.19 Å) [NbN₆ octahedron]", "N1": "3 Hf (1 at 2.19 and 2 at 2.24 Å), 2 Sc at 2.26 Å and 1 Nb at 2.30 Å", "N2": "3 Hf (1 at 2.21 and 2 at 2.25 Å), 2 Sc at 2.24 and 2.25 Å and 1 Nb at 2.28 Å"}, "lowest_mixture_of_other_formulas": [{"formula": "HfN", "space_group": "P6_3/mmc", "share_of_atoms": 0.333, "formation_energy_eV_per_atom": -1.918, "structure_is_from": "OQMD"}, {"formula": "ScHfN2", "space_group": "R-3m", "share_of_atoms": 0.333, "formation_energy_eV_per_atom": -2.111, "structure_is_from": "Alexandria"}, {"formula": "ScNbN2", "space_group": "P6_3/mmc", "share_of_atoms": 0.333, "formation_energy_eV_per_atom": -1.874, "structure_is_by_analogy": true}], "energy_above_that_mixture_meV_per_atom": 36}, "structure": {"cell": {"a": 5.511, "b": 9.563, "c": 5.486, "beta": 109.64}, "sites": [["Sc", "4g", 0, 0.1664, 0], ["Hf", "2c", 0, 0, 0.5], ["Hf", "4h", 0, 0.333, 0.5], ["Nb", "2b", 0, 0.5, 0], ["N", "4i", 0.2465, 0, 0.2593], ["N", "8j", 0.2459, 0.1696, 0.7465]], "relaxed_in": "r²SCAN", "before_relaxation": {"source": "a calculated one from the Alexandria database", "space_group": "C2/m", "cell": {"a": 5.53, "b": 9.596, "c": 5.511, "beta": 109.56}, "sites": [["Sc", "4g", 0, 0.1669, 0], ["Hf", "2c", 0, 0, 0.5], ["Hf", "4h", 0, 0.3327, 0.5], ["Nb", "2b", 0, 0.5, 0], ["N", "4i", 0.2475, 0, 0.2602], ["N", "8j", 0.2454, 0.1698, 0.7454]]}}, "notes_on_the_results": {"notes": ["Through its 6 N, Sc shares edges with 3 Sc, 6 Hf and 3 Nb, and corners with 6 Hf. Through its 6 N, each Hf shares edges with 4 Sc, 6 Hf and 2 Nb, and corners with 4 Sc and 2 Nb. Through its 6 N, Nb shares edges with 6 Sc and 6 Hf, and corners with 6 Hf.", "The formation energy is relative to hcp Sc (ferromagnetic in r²SCAN, unlike the real metal; the moments lower that metal by about 40 meV per Sc atom), hcp Hf, bcc Nb and N₂ molecules.", "The HfN in the mixture lies 39 meV per atom below a measured form, which is in space group Fm-3m (COD 1539063)."]}, "run_times": {"relaxation_and_ground_state": ["The learned potential PET-MAD, first guess at the structure, which DFT may not use (12 atoms): 11 s on 4 vCPUs (AMD EPYC).", "r²SCAN single point, 4 runs (12 atoms): from 12 s (294 k-points, light settings) to 16 s (288 k-points, light settings) on 4 vCPUs (AMD EPYC), summing to 57 s.", "r²SCAN single point, 10 runs: from 10 s (12 atoms, 294 k-points, spin-polarised, light settings) to 40 s (12 atoms, 9×9×9 k-mesh, spin-polarised) on 16 vCPUs (AMD EPYC), summing to 3.6 min.", "r²SCAN relaxation, 3 runs (12 atoms): from 21 s (9×9×9 k-mesh, 4 steps) to 30 s (288 k-points, spin-polarised, 5 steps) on 16 vCPUs (AMD EPYC), summing to 80 s.", "r²SCAN single point with band energies (12 atoms, 288 k-points, bands at 476 k-points): 23 s on 16 vCPUs (AMD EPYC).", "r²SCAN single point with density of states (12 atoms, 135 k-points, 1,080-point k-mesh for the density of states): 15 s on 16 vCPUs (AMD EPYC).", "r²SCAN+SOC single point with density of states (12 atoms, 135 k-points, 1,080-point k-mesh for the density of states): 39 s on 16 vCPUs (AMD EPYC).", "Together these used 1.7 vCPU-hours."]}}